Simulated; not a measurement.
{"formula": "TiFeRhGe", "space_group": "F-43m", "property": "magnetic ground state among collinear orders", "method": {"name": "r²SCAN", "program": "dft", "known_error": "On metals of V to Ni other than oxides and halides in our tests, it told rightly whether a magnet has a net moment or is an antiferromagnet in 82 of 96, made strong magnets' net moments 14% too large on average, and gave moments to 13 of 22 that have no magnetic order. Its competing phases and elements may have used any of our builds. Put on one zero, their energies agreed within 0.13 meV per atom in nine of ten, but about one magnetic run in fifty ended in another state."}, "notes": ["The moments are spins alone, and a site's is that within a sphere whose radius is about 0.4 of its atom's shortest bond.", "r²SCAN puts the magnetic metals Cr, Fe and Co too low in energy beside many of their compounds, so one that has been made can seem unstable, most of all where that element is among its competing phases.", "Plain r²SCAN's moments in the antiferromagnetic metals that we tested were about right where the measured ones are large, but 1 to 2 μB too high where those are about 2 μB or less. Plain r²SCAN also gives moments, small or large, to many metals that have no magnetic order."], "caution": "Some of these results are doubtful; see the notes after them.", "structure": {"cell": {"a": 5.985}, "sites": [["Ti", "4a", 0, 0, 0], ["Fe", "4c", 0.25, 0.25, 0.25], ["Rh", "4d", 0.75, 0.75, 0.75], ["Ge", "4b", 0.5, 0.5, 0.5]], "relaxed_in": "r²SCAN", "starting_structure": "a calculated one from the Open Quantum Materials Database"}, "values": {"magnetic_order": "antiferromagnetic", "kind_of_order_is_decided_in_this_method": true, "net_moment_μB_per_formula_unit": 0.0, "site_moments_μB": {"Fe": [1.98, -1.98], "Rh": [0.12, -0.12]}, "list_of_orders": [{"order": "the ground state's order (spins opposed in 2/3 of the Fe–Fe pairs at 4.22 Å and none at 5.97 Å)", "energy_meV_per_magnetic_atom": -123}, {"order": "spins opposed in 2/3 of the Fe–Fe pairs at 4.22 Å and 1/3 at 5.97 Å", "energy_meV_per_magnetic_atom": -80}, {"order": "parallel spins (1.4 μB on Fe)", "energy_meV_per_magnetic_atom": 0}, {"order": "spins opposed in half of the Fe–Fe pairs at 4.22 Å and all at 5.97 Å", "energy_meV_per_magnetic_atom": 49}]}, "ground_state": {"method": "r²SCAN", "program": "dft", "energy_above_hull_meV_per_atom": 74}, "notes_on_the_results": {"notes": ["By their coarse meshes of k-points, the list's energies can be several meV off.", "Spins are opposed in 2/3 of the Fe–Fe pairs at 4.23 Å and in none at 5.98 Å. The spins form alternating (100) layers, 3.0 Å apart.", "This is the lowest state found from ten collinear starts. The list's distances and energies, per Fe, are from rougher runs with fewer k-points, on the structure relaxed from parallel spins. With the two compared states relaxed and with the full k-points, this state lies 121 meV per Fe below parallel spins. The list leaves out the state without moments, which lies at +442.", "In its magnetic order, a distortion strains the crystal by up to 0.5%, which is averaged out in the structure that is given."]}}